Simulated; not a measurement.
{"defect": "interstitial In", "place": "0.4 Å into the amorphous HfO₂ from interface 1, amorphous InGaZn₄O₇ under amorphous HfO₂", "stack": "amorphous HfO₂ on amorphous InGaZn₄O₇", "series": ["interstitial In in a stack of amorphous HfO₂ on amorphous InGaZn₄O₇, by its depth at interface 1, amorphous InGaZn₄O₇ under amorphous HfO₂"], "model": "The clean cell has 263 atoms and is 11.0 × 11.0 Å in the plane. It repeats 14 Å of amorphous InGaZn₄O₇ and 12 Å of amorphous HfO₂, with no vacuum. The periodic stack has 14 Å of amorphous InGaZn₄O₇ and 12 Å of amorphous HfO₂, with two abrupt interfaces and no hydrogen. Both glasses were melted and quenched together, with walls to keep their cations from mixing, on the learned potential NEP89, and then annealed on the learned potential PET-MAD, while a restraint kept the layers from polarising along the normal. This one was chosen from 10 that r²SCAN relaxed, by their energies, gaps, built-in fields and odd coordinations. r²SCAN aged it by keeping whichever of 560 local disturbances lowered it, and relaxed its atoms and its period at a fixed area. It is one model of many possible local structures.", "method": "Plane-wave PAW DFT in our DFT code, with waves that fade out about a cutoff of 510 eV and end at 561, the one k-point (¼, ¼, ¼) and 0.01 eV of Gaussian smearing. The meta-GGA r²SCAN and the screened hybrid HSE06 each relaxed all the atoms, at a fixed lattice. The learned potential PET-MAD, which knows no charge, relaxed 76 starts near this site and proposed 21 forms. Rough neutral single points, and then the relaxed states' orbitals, suggested which charges could be stable with the Fermi level between about 0.0 and 4.1 eV on HSE06's scale below. No charge past ±4 was tried, nor past ±2 in a cell that differs from the clean one only by an O atom or an added H. r²SCAN relaxed the likeliest forms, and some that were built by rule, with the charge +3, +2, +1 or 0. In each charge that it held, it also relaxed any new form among the lowest two that another learned potential found from those forms and 32 or more distortions. That search had two rounds, whose starts and forms are counted together, repeats included. The second had more and other distortions, and handed up to twice as many forms to r²SCAN. HSE06 relaxed the lowest of them and further starts, with the charge +3, +2 or +1. Each charge's lowest state was then solved again, in every functional, with a free spin and a search for lower electronic states. A charge counts only if it stays at the defect. Its periodic images are removed by this study's own solution of Komsa and Pasquarello's model, with a Gaussian charge and a fitted dipole between layers of calculated permittivity, lined up at the far atoms. As a check, HSE06 relaxed each state again in a cell of twice the area, without that search. A layer's band edges are calculated apart, in the same functional on a k-mesh, and lined up by the potential at its inner atoms. They are the bulk material's, and lack a thin layer's confinement, though a monolayer's are those of the lone sheet. A crystal's have r²SCAN's shift from spin–orbit coupling, which nothing else has, and a glass's lie in the tails of its bands. No energy has vibrations or temperature.", "known_errors": "Against 10 measured levels of dangling bonds at Si and SiC under SiO₂, HSE06 was 0.58 eV off on average (28% of the gap). That failed our check, as it did no better between like cases than predicting no change. On Si its +1/0 levels were on average 0.31 eV too low (28%), and its 0/−1 levels 0.13 eV too high (12%). On SiC those of a C adatom over a second-layer C, which may not be the measured centre, were 2.01 eV too high (62%). Against 46 measured levels of main-group defects in bulk crystals, placed in the middle of such stacks' channels, HSE06 gave a value for 43, and was 0.13 eV off on average (7% of the gap). That missed our marks, but beat predicting no change between like cases. Against 24 measured levels of transition metals placed likewise, HSE06 was 0.18 eV off on average (13% of the gap). That passed our check. Against 9 measured levels in insulators, which are less surely assigned, HSE06 gave a value for 7, and was 0.54 eV off on average (8% of the insulator's calculated gap), mostly too low. That missed our marks, but beat predicting no change between like cases. Against 36 measured valence offsets at insulators, HSE06 was 0.73 eV off on average (36% of their size), mostly too low. That missed our marks, but beat predicting no change between like cases. HSE06's isotropic hyperfine couplings were a median of 22% from 9 measured ones. That missed our marks, but beat predicting no change between like cases. A 4×4 k-mesh moved r²SCAN's formation energies of seven defects by up to 0.03 eV (about 1%) in a stack on Si that is 12 Å wide, and a Si vacancy's by 0.18 eV (about 5%) in one of 11 Å. The search for forms had one round unless the method says two, and it can miss a lower one, above all in a glass. After one round, a harder search put some charge over 0.1 eV lower in r²SCAN in 18 of 70 random defects, by 0.55 eV on average (19% of those formation energies) and up to 1.3. After two, a third round did so in 8 of 50 others, by 0.47 eV on average (23% of those formation energies) and up to 1.0. A state with fewer than two unpaired electrons had our DFT code's light search for lower electronic states, and its standard one lowered none of 180 such states. In 139 defects, VASP's r²SCAN levels on the same structures differed by 0.02 eV on average (0.8% of the first layer's HSE06 gap).", "notes": ["In HSE06 these atoms have left their sites in the clean stack, by up to 2.3 Å: in charge +3, Hf154; in charge +2, Ga6, O131, O201 and O238; in charge +1, Ga6, O131 and O201. The energies and levels of such a charge include that rearrangement.", "In charge +3 and +1 the atoms ended in different forms in HSE06 and r²SCAN, so part of their difference is one of structure.", "In HSE06's charge +2 and +1 the stack has rebonded well beyond the defect, and an atom over 5 Å away has moved by over 1 Å. Its energy and levels include that rearrangement.", "In HSE06's charge +2 and +1 the added atom has pushed one of the stack's own over 2 Å away. The place given is the added atom's, and the trap may lie several Å from it.", "In HSE06's charge +3, +2 and +1 the atoms that have moved or rebonded reach nearly or right across the cell, so that form may need its own periodic images. ", "The defect may have further levels in its own layer's wider gap, since a charge whose orbital lies in the bands of amorphous InGaZn₄O₇ can't be kept on it here.", "In charge +3 it lies 2.9 Å into the amorphous HfO₂ from interface 1, amorphous InGaZn₄O₇ under amorphous HfO₂.", "In HSE06 the valence band of amorphous HfO₂ reaches into the gap of amorphous InGaZn₄O₇, to 0.29 eV, so a level or a Fermi level under that lies in that band.", "At a level outside the gap of amorphous InGaZn₄O₇, one of the two charges would in time give its carrier to those bands. It stays at the defect here, since this thin cell's gap is wider or its own atoms hold it."], "conventions": "Edges, levels and orbitals count from each functional's own valence edge of amorphous InGaZn₄O₇, where that layer comes nearest to the defect. A formation energy has the Fermi level there, and exchanges atoms with tetragonal In. A solid element has its r²SCAN structure, a dense k-mesh, and no spin unless it's Cr, Mn, Fe, Co or Ni. A hybrid's energy for a metal is a doubtful zero, as the program often warned there of an unstable state, and its search lowered Co and Ni by 0.1 to 0.3 eV an atom. Atoms keep their numbers in the clean stack. The near atoms' places count from the defect's centre, with z across the layers. Each is at its periodic image nearest that, so a bond may cross the cell's edge. An IAO charge is an atom's charge in our DFT code's intrinsic atomic orbitals. A distortion includes any shift of whole layers against each other, which so small a cell can exaggerate.", "band_edges_eV": {"HSE06": {"amorphous InGaZn₄O₇": {"valence": 0.0, "conduction": 2.47}, "amorphous HfO₂": {"valence": 0.29, "conduction": 5.84}}, "HISS": {"amorphous InGaZn₄O₇": {"valence": 0.0, "conduction": 3.4}, "amorphous HfO₂": {"valence": 0.33, "conduction": 6.69}}, "TASK": {"amorphous InGaZn₄O₇": {"valence": 0.0, "conduction": 2.25}, "amorphous HfO₂": {"valence": 0.1, "conduction": 5.42}}, "r²SCAN": {"amorphous InGaZn₄O₇": {"valence": 0.0, "conduction": 1.32}, "amorphous HfO₂": {"valence": 0.14, "conduction": 4.59}}}, "lowest held charges as the Fermi level rises through the gap of amorphous InGaZn₄O₇": {"HSE06": ["+3"], "HISS": ["+3"], "TASK": ["+3"], "r²SCAN": ["+3"]}, "charge_transition_levels": [{"charges": "+3/+2", "eV": {"HSE06": 3.93, "HISS": 4.58, "TASK": 3.36, "r²SCAN": 3.06}, "against amorphous InGaZn₄O₇": {"over the conduction edge": ["HSE06", "HISS", "TASK", "r²SCAN"]}, "in_HSE06": {"both_charges_can_be_the_lowest": false, "mass_weighted_distortion_angstrom_root_u": 71.9, "note": "The two charges differ in their bonds, so the distortion and any relaxation energy include that rebonding, which may have a barrier.", "from the edges of amorphous InGaZn₄O₇, eV": {"over_valence": 3.93, "under_conduction": -1.46}, "from the edges of amorphous HfO₂, eV": {"over_valence": 3.64, "under_conduction": 1.91}, "at the fixed atoms of charge +2": {"vertical_level_eV": 1.58, "relaxation_energy_eV": 2.35}}}, {"charges": "+3/+1", "eV": {"HSE06": 3.23, "HISS": 3.84, "TASK": 2.77, "r²SCAN": 2.43}, "against amorphous InGaZn₄O₇": {"over the conduction edge": ["HSE06", "HISS", "TASK", "r²SCAN"]}, "in_HSE06": {"both_charges_can_be_the_lowest": true, "mass_weighted_distortion_angstrom_root_u": 76.0, "note": "The two charges differ in their bonds, so the distortion and any relaxation energy include that rebonding, which may have a barrier.", "from the edges of amorphous InGaZn₄O₇, eV": {"over_valence": 3.23, "under_conduction": -0.75}, "from the edges of amorphous HfO₂, eV": {"over_valence": 2.94, "under_conduction": 2.61}}}, {"charges": "+2/+1", "eV": {"HSE06": 2.52, "HISS": 3.11, "TASK": 2.18, "r²SCAN": 1.81}, "against amorphous InGaZn₄O₇": {"over the conduction edge": ["HSE06", "r²SCAN"], "in the gap": ["HISS", "TASK"]}, "in_HSE06": {"both_charges_can_be_the_lowest": false, "mass_weighted_distortion_angstrom_root_u": 17.0, "note": "The two charges differ in their bonds, so the distortion and any relaxation energy include that rebonding, which may have a barrier.", "from the edges of amorphous InGaZn₄O₇, eV": {"over_valence": 2.52, "under_conduction": -0.05}, "from the edges of amorphous HfO₂, eV": {"over_valence": 2.24, "under_conduction": 3.32}, "at the fixed atoms of charge +1": {"vertical_level_eV": 1.08, "relaxation_energy_eV": 1.44}}}], "U = E(q+1) + E(q−1) − 2E(q), in eV, by q": {"+2": {"HSE06": -1.41, "HISS": -1.47, "TASK": -1.18, "r²SCAN": -1.25}}, "charge_states": [{"charge": "+3", "formation_energy_eV": {"HSE06": -6.82, "HISS": -8.77, "r²SCAN": -4.51}, "in_HSE06": {"net_spin_moment_mu_B": 0, "atoms": [{"atom": "In264", "bonds_angstrom": {"O81": 1.996, "O228": 2.003, "O213": 2.1, "O245": 2.167}, "bond_angles_degrees": [81.4, 98.0, 105.7, 111.4, 128.2, 136.1], "iao_charge": 1.16}, {"atom": "O70", "bonds_angstrom": {"Hf177": 2.047, "Hf151": 2.153, "Hf157": 2.215}, "bond_angles_degrees": [104.4, 104.6, 143.0], "iao_charge": -0.81, "iao_charge_in_the_clean_stack": -0.83}, {"atom": "Hf153", "bonds_angstrom": {"O69": 2.023, "O115": 2.048, "O194": 2.086, "O184": 2.098, "O200": 2.149, "O224": 2.25, "O94": 2.469}, "iao_charge": 1.53, "iao_charge_in_the_clean_stack": 1.52}, {"atom": "O81", "bonds_angstrom": {"Zn32": 1.945, "In264": 1.996, "Hf174": 2.083}, "bond_angles_degrees": [99.5, 101.4, 138.2], "iao_charge": -0.95, "iao_charge_in_the_clean_stack": -0.9}, {"atom": "Hf154", "bonds_angstrom": {"O254": 1.979, "O185": 2.037, "O125": 2.053, "O219": 2.076, "O218": 2.119, "O256": 2.377}, "iao_charge": 1.54, "iao_charge_in_the_clean_stack": 1.61}, {"atom": "O135", "bonds_angstrom": {"Hf149": 2.098, "Hf146": 2.117, "Hf164": 2.152}, "bond_angles_degrees": [100.1, 117.6, 136.6], "iao_charge": -0.8, "iao_charge_in_the_clean_stack": -0.82}, {"atom": "Hf166", "bonds_angstrom": {"O232": 2.023, "O211": 2.059, "O207": 2.066, "O112": 2.081, "O214": 2.15, "O114": 2.167}, "iao_charge": 1.56, "iao_charge_in_the_clean_stack": 1.56}, {"atom": "Hf144", "bonds_angstrom": {"O187": 2.037, "O69": 2.065, "O186": 2.134, "O206": 2.14, "O212": 2.271, "O247": 2.284, "O133": 2.333}, "iao_charge": 1.57, "iao_charge_in_the_clean_stack": 1.59}], "new_bonds_angstrom": {"O81–In264": 2.0, "O94–Hf153": 2.47, "O133–Hf144": 2.33, "Hf154–O219": 2.08, "Hf154–O256": 2.38, "Hf158–O200": 2.77, "Hf179–O198": 2.63, "O213–In264": 2.1, "O228–In264": 2.0, "O245–In264": 2.17}, "broken_bonds_angstrom": {"O70–Hf153": 3.06, "O81–Hf154": 3.6, "O135–Hf166": 3.07, "Hf144–O200": 3.28, "Hf154–O228": 3.65, "Hf157–O228": 2.99, "Hf169–O234": 3.07, "Hf170–O245": 2.94}, "largest_move_of_a_host_atom_angstrom": {"within 5 Å": 1.65, "beyond": 0.6}, "included_correction_for_periodic_images_eV": 0.22, "near_atoms_angstrom": {"Ga6": [-0.35, 0.06, -0.93], "O131": [0.67, -0.65, 0.45], "O201": [-0.39, 1.9, -1.15], "O238": [-0.47, 1.56, 1.6], "O142": [-2.06, -0.63, -1.1], "O104": [0.48, -0.63, -2.46], "Hf168": [0.12, -0.16, 2.62], "O254": [-0.99, -1.86, 1.84], "Hf162": [0.34, -2.76, 0.5], "O236": [2.34, 2.11, -0.1], "Hf175": [3.54, 0.51, 0.19], "Zn46": [-2.06, 2.91, -0.76], "Zn35": [2.12, 0.43, -3.03], "O127": [1.76, -3.24, -0.93], "O220": [3.35, -0.34, -1.81], "Hf174": [-3.89, -0.05, -0.37], "O225": [-1.37, 3.76, 0.92], "O245": [-3.85, 0.93, 1.5], "O81": [-3.88, -1.72, 0.88], "O218": [-0.7, -1.74, 4.31], "Hf154": [-1.53, -3.28, 3.12], "O256": [-0.25, -4.54, 1.56], "In264": [-4.44, -0.85, 2.59], "Zn32": [-4.52, -3.1, -0.32], "Hf164": [1.12, -2.48, 4.95], "O213": [4.63, -1.44, 3.15], "O228": [-3.67, -0.63, 4.43], "O185": [-2.71, -4.64, 2.17], "Hf157": [-1.07, -0.11, 5.81], "O219": [-0.04, -4.38, 4.06], "O115": [0.37, 1.49, 5.79], "O125": [-3.33, -3.31, 4.09], "O184": [0.75, -0.97, 6.22], "O200": [2.76, 2.2, 5.57], "O194": [3.38, -0.36, 5.68], "Hf153": [1.94, 0.65, 6.8], "O232": [-2.25, -1.73, 6.55], "O135": [0.27, -3.81, 6.41], "O187": [0.62, 4.21, 6.28], "Hf149": [-0.75, 5.49, 5.7], "O70": [-0.86, 0.27, 7.98], "O224": [2.43, -1.05, 8.19], "O69": [1.75, 1.93, 8.36], "Hf177": [-2.01, 1.92, 8.33], "Hf146": [1.44, -3.32, 8.1], "O112": [-3.82, -3.71, 7.14], "Hf166": [-2.14, -2.99, 8.13], "O94": [4.05, 0.95, 8.05], "O211": [-0.27, -2.42, 8.77], "Hf144": [1.57, 3.96, 8.06], "O114": [-1.72, -5.01, 7.45], "O247": [3.79, 3.72, 7.58], "O212": [2.6, -5.12, 7.38], "O206": [-0.28, 3.3, 8.89], "Hf151": [-0.73, -0.71, 9.89], "O207": [-2.8, -1.56, 9.45], "O133": [0.53, -5.14, 8.94], "O214": [-2.5, -4.28, 9.81], "O186": [2.54, 4.58, 9.86]}}, "higher_forms_without_the_electronic_search": {"r²SCAN": [{"eV_higher": 0.26, "net_spin_moment_mu_B": 0, "new_bonds_angstrom": {"Ga6–O111": 1.91, "In14–O111": 2.37, "Zn24–O230": 2.05, "Zn28–O92": 2.15, "Zn33–O201": 2.11, "Zn37–O190": 2.3, "Zn53–O240": 2.03, "Zn62–O76": 2.03, "O77–Hf182": 2.35, "O80–Hf167": 2.24, "O115–Hf177": 2.8, "O131–In264": 2.07, "O133–Hf144": 2.5, "O139–Hf153": 2.68, "O142–In264": 2.1, "Hf145–O192": 2.26, "Hf145–O256": 2.18, "Hf162–O210": 2.21, "Hf172–O250": 2.35, "Hf175–O238": 2.33, "Hf176–O241": 2.19, "O225–In264": 2.13, "O238–In264": 2.17, "O254–In264": 2.19}, "broken_bonds_angstrom": {"Ga9–O241": 3.62, "In15–O111": 3.64, "In16–O261": 2.92, "In21–O123": 3.22, "In21–O240": 3.94, "Zn24–O129": 2.37, "Zn28–O230": 3.37, "Zn29–O243": 2.48, "Zn32–O92": 2.67, "Zn33–O95": 3.04, "Zn36–O190": 2.71, "Zn37–O210": 2.47, "Zn44–O216": 2.88, "Zn53–O142": 3.08, "Zn62–O111": 3.56, "O70–Hf153": 3.19, "O80–Hf159": 3.14, "O131–Hf168": 3.97, "O135–Hf166": 2.97, "Hf145–O201": 4.3, "Hf150–O234": 3.34, "Hf162–O256": 3.69, "Hf169–O225": 3.35, "Hf170–O238": 3.91, "Hf172–O251": 3.22, "Hf182–O192": 3.64}}, {"eV_higher": 0.36, "net_spin_moment_mu_B": 0, "new_bonds_angstrom": {"Ga6–O95": 2.09, "Ga6–O111": 1.93, "In14–O111": 2.35, "In20–O230": 2.37, "Zn28–O92": 2.2, "Zn34–O217": 2.27, "Zn50–O131": 2.15, "Zn53–O240": 2.02, "Zn62–O76": 1.98, "O77–Hf182": 2.34, "O80–Hf167": 2.28, "O115–Hf177": 2.75, "O131–In264": 2.06, "O133–Hf144": 2.58, "O139–Hf153": 2.73, "O142–In264": 2.19, "Hf145–O192": 2.36, "Hf145–O256": 2.18, "Hf162–O185": 2.24, "Hf172–O250": 2.33, "Hf175–O238": 2.26, "Hf176–O241": 2.13, "O201–In264": 2.13, "O225–In264": 2.33, "O238–In264": 2.18, "O254–In264": 2.15}, "broken_bonds_angstrom": {"Ga6–O131": 3.11, "Ga9–O241": 3.63, "In14–O92": 2.54, "In15–O83": 2.91, "In15–O111": 3.57, "In20–O261": 2.76, "In21–O123": 2.97, "In21–O240": 3.77, "Zn28–O230": 3.1, "Zn33–O95": 2.62, "Zn34–O91": 2.36, "Zn36–O190": 2.71, "Zn53–O142": 2.88, "Zn62–O111": 3.41, "O70–Hf153": 3.21, "O80–Hf159": 2.96, "O131–Hf168": 3.78, "O135–Hf166": 2.97, "Hf145–O201": 3.69, "Hf150–O234": 3.34, "Hf162–O256": 3.17, "Hf169–O225": 3.45, "Hf170–O238": 3.99, "Hf172–O251": 3.13, "Hf176–O185": 3.51, "Hf182–O192": 3.62}}, {"eV_higher": 0.63, "net_spin_moment_mu_B": 0, "new_bonds_angstrom": {"O81–In264": 2.06, "O133–Hf144": 2.36, "Hf154–O219": 2.46, "O228–In264": 2.04, "O239–In264": 2.26, "O245–In264": 2.07, "O250–In264": 2.2}, "broken_bonds_angstrom": {"Zn36–O190": 2.96, "O81–Hf174": 3.54, "O135–Hf166": 3.15, "Hf144–O200": 3.01, "Hf154–O228": 3.2, "Hf168–O218": 3.14, "Hf169–O234": 3.19}}, {"eV_higher": 0.69, "net_spin_moment_mu_B": 0, "new_bonds_angstrom": {"O81–In264": 2.05, "O82–Hf176": 2.67, "O228–In264": 2.05, "O239–In264": 2.16, "O245–In264": 2.08, "O250–In264": 2.26}, "broken_bonds_angstrom": {"Zn36–O190": 2.89, "O81–Hf174": 3.39, "Hf154–O228": 3.01, "Hf168–O218": 3.12, "Hf169–O234": 3.15}}, {"eV_higher": 0.73, "net_spin_moment_mu_B": 0, "new_bonds_angstrom": {"Ga6–O95": 1.95, "Ga6–O111": 1.82, "Ga9–O201": 1.89, "In14–O111": 2.34, "In20–O230": 2.31, "Zn24–O78": 2.04, "Zn24–O230": 2.27, "Zn28–O92": 1.93, "Zn33–O201": 2.05, "Zn34–O217": 2.06, "Zn36–O116": 2.19, "Zn46–O245": 1.96, "Zn53–O83": 2.23, "Zn53–O240": 2.03, "Zn62–O76": 1.94, "O77–Hf182": 2.29, "O80–Hf167": 2.26, "O115–Hf177": 2.38, "O131–Hf145": 2.5, "O131–Hf175": 2.2, "O131–In264": 2.13, "O133–Hf144": 2.61, "O139–Hf153": 2.67, "O142–In264": 2.05, "Hf145–O192": 2.28, "Hf145–O256": 2.19, "Hf150–O243": 2.2, "Hf154–O238": 2.17, "Hf162–O185": 2.15, "Hf172–O250": 2.14, "Hf176–O241": 2.1, "O225–In264": 2.27, "O238–In264": 2.1, "O254–In264": 2.11}, "broken_bonds_angstrom": {"Ga6–O131": 5.07, "Ga6–O201": 3.36, "Ga9–O92": 3.16, "Ga9–O241": 4.26, "In15–O83": 3.1, "In15–O111": 3.58, "In20–O261": 3.06, "In21–O123": 3.02, "In21–O240": 3.78, "Zn24–O129": 2.56, "Zn28–O230": 3.38, "Zn29–O243": 3.02, "Zn32–O190": 2.6, "Zn33–O95": 2.59, "Zn34–O91": 3.33, "Zn36–O243": 2.93, "Zn53–O142": 3.97, "Zn62–O111": 3.45, "O70–Hf153": 3.22, "O80–Hf159": 2.97, "O131–Hf162": 4.47, "O135–Hf166": 2.97, "Hf145–O201": 4.58, "Hf145–O238": 4.43, "Hf150–O234": 3.41, "Hf154–O254": 3.13, "Hf169–O225": 3.28, "Hf172–O251": 3.26, "Hf176–O185": 3.58, "Hf182–O192": 3.73}}, {"eV_higher": 1.13, "net_spin_moment_mu_B": 0, "new_bonds_angstrom": {"O77–Hf182": 2.36, "O81–In264": 2.23, "O82–Hf176": 2.34, "O115–Hf168": 2.29, "O136–Hf164": 2.65, "Hf154–O199": 2.18, "Hf154–O241": 2.26, "Hf179–O198": 2.66, "O228–In264": 2.08, "O245–In264": 2.23, "O250–In264": 2.07, "O254–In264": 2.12}, "broken_bonds_angstrom": {"Ga9–O241": 2.97, "O70–Hf151": 2.87, "Hf150–O196": 2.96, "Hf154–O218": 4.33, "Hf154–O228": 3.34, "Hf168–O254": 3.72, "Hf182–O199": 2.89}}]}}, {"charge": "+2", "formation_energy_eV": {"HSE06": -2.89, "HISS": -4.2, "r²SCAN": -1.45}, "in_HSE06": {"net_spin_moment_mu_B": 1, "atoms": [{"atom": "In264", "bonds_angstrom": {"O238": 2.123, "O131": 2.152, "O142": 2.161, "O254": 2.238}, "bond_angles_degrees": [68.4, 83.7, 84.4, 92.6, 95.2, 177.0], "iao_charge": 0.73}, {"atom": "Ga6", "bonds_angstrom": {"O142": 1.843, "O104": 1.849, "O201": 1.86, "O111": 1.872}, "bond_angles_degrees": [94.5, 94.9, 102.5, 105.7, 126.8, 136.1], "iao_charge": 0.87, "iao_charge_in_the_clean_stack": 0.95}, {"atom": "O131", "bonds_angstrom": {"Hf168": 2.03, "In264": 2.152, "Hf175": 2.161}, "bond_angles_degrees": [89.4, 117.6, 138.7], "iao_charge": -0.79, "iao_charge_in_the_clean_stack": -0.83}, {"atom": "Ga9", "bonds_angstrom": {"O83": 1.799, "O122": 1.807, "O91": 1.843, "O92": 1.887}, "bond_angles_degrees": [99.7, 100.8, 105.9, 114.1, 114.7, 119.2], "iao_charge": 0.91, "iao_charge_in_the_clean_stack": 0.96}, {"atom": "O241", "bonds_angstrom": {"Zn32": 2.035, "Hf169": 2.186, "Hf167": 2.195, "Hf176": 2.301}, "bond_angles_degrees": [85.4, 86.1, 99.3, 109.6, 114.5, 146.1], "iao_charge": -0.94, "iao_charge_in_the_clean_stack": -0.92}, {"atom": "In15", "bonds_angstrom": {"O123": 2.043, "O240": 2.08, "O140": 2.151, "O109": 2.172}, "bond_angles_degrees": [95.3, 97.4, 105.7, 109.7, 112.6, 134.0], "iao_charge": 1.12, "iao_charge_in_the_clean_stack": 1.08}, {"atom": "O111", "bonds_angstrom": {"Ga6": 1.872, "Zn64": 1.959, "Zn53": 1.974, "In14": 2.37}, "bond_angles_degrees": [89.2, 93.6, 98.1, 119.6, 128.1, 128.7], "iao_charge": -1.04, "iao_charge_in_the_clean_stack": -1.26}, {"atom": "In21", "bonds_angstrom": {"O230": 1.997, "O100": 2.017, "O98": 2.056, "O137": 2.093}, "bond_angles_degrees": [93.5, 102.9, 110.1, 110.7, 112.9, 124.8], "iao_charge": 1.14, "iao_charge_in_the_clean_stack": 1.1}], "new_bonds_angstrom": {"Ga6–O111": 1.87, "In14–O111": 2.37, "In21–O137": 2.09, "Zn24–O230": 2.13, "Zn28–O92": 2.07, "Zn33–O201": 2.03, "Zn37–O190": 2.17, "Zn53–O240": 2.05, "Zn62–O76": 2.02, "O77–Hf182": 2.43, "O80–Hf167": 2.21, "O115–Hf177": 2.4, "O131–Hf175": 2.16, "O131–In264": 2.15, "O133–Hf144": 2.54, "O139–Hf153": 2.74, "O142–In264": 2.16, "Hf145–O192": 2.23, "Hf145–O256": 2.26, "Hf154–O238": 2.42, "Hf172–O250": 2.11, "Hf176–O241": 2.3, "O238–In264": 2.12, "O254–In264": 2.24}, "broken_bonds_angstrom": {"Ga6–O131": 4.8, "Ga9–O241": 3.43, "In15–O111": 3.6, "In21–O123": 3.12, "In21–O240": 3.87, "Zn28–O230": 3.23, "Zn33–O95": 3.19, "Zn36–O190": 2.69, "Zn37–O127": 2.51, "Zn53–O142": 2.92, "Zn62–O111": 3.36, "O70–Hf153": 3.21, "O80–Hf159": 3.17, "O131–Hf162": 4.24, "O135–Hf166": 2.93, "Hf145–O201": 4.63, "Hf145–O238": 4.36, "Hf146–O224": 2.87, "Hf150–O234": 3.15, "Hf169–O225": 2.99, "Hf172–O251": 3.34, "Hf182–O192": 3.71}, "largest_move_of_a_host_atom_angstrom": {"within 5 Å": 2.04, "beyond": 1.1}, "hirshfeld_spins": {"In264": 0.41, "O142": 0.11, "O131": 0.09}, "hyperfine_couplings_MHz": [{"atom": "In264", "isotope": "In-115", "isotropic": 6436.9, "principal_values": [6342.2, 6365.1, 6603.3]}, {"atom": "O142", "isotope": "O-17", "isotropic": -105.3, "principal_values": [-143.7, -86.2, -85.9]}, {"atom": "O131", "isotope": "O-17", "isotropic": -61.3, "principal_values": [-93.4, -45.3, -45.2]}, {"atom": "O104", "isotope": "O-17", "isotropic": -58.2, "principal_values": [-67.4, -53.7, -53.5]}], "localised_orbitals": [{"eV": 1.99, "spin": "up", "filling": 1.0, "share_on_the_near_atoms": 0.83, "largest_shares": {"In264": 0.39, "O142": 0.11, "O131": 0.1}}, {"eV": 3.64, "spin": "down", "filling": 0.0, "share_on_the_near_atoms": 0.57, "largest_shares": {"In264": 0.25, "O142": 0.07, "O131": 0.06, "O104": 0.04}}], "included_correction_for_periodic_images_eV": 0.1, "near_atoms_angstrom": {"In264": [-0.48, 0.11, 0.22], "O131": [1.24, 0.73, 1.36], "O254": [-0.37, -1.71, 1.51], "O142": [-2.27, -0.49, -0.83], "O238": [-1.52, 0.38, 2.05], "Ga6": [-1.47, -0.29, -2.48], "O104": [0.26, -0.77, -2.93], "Hf168": [0.38, -0.03, 3.03], "O225": [-0.86, 2.86, 0.78], "O201": [-1.49, 1.56, -2.44], "Hf175": [3.16, 0.7, 0.36], "O236": [2.35, 2.49, -0.27], "Zn46": [-2.02, 2.67, -0.8], "Hf162": [0.34, -3.37, 0.7], "Zn35": [1.88, 0.54, -2.9], "O220": [3.1, -0.23, -1.68], "O127": [1.6, -3.17, -0.88], "Zn53": [-2.01, -3.12, -2.08], "O111": [-2.48, -1.64, -3.29], "O240": [-0.44, -3.94, -3.11], "O91": [-2.02, 4.67, -1.2], "O98": [1.89, -2.74, -4.26], "Zn32": [-4.55, -2.96, 0.23], "Hf169": [-2.01, -5.38, 0.79], "O92": [-3.87, -3.9, -1.96], "In14": [-4.81, -2.04, -3.13], "Zn64": [-2.64, -1.68, -5.25], "O137": [4.41, -3.28, -2.67], "O109": [-0.78, -2.06, -5.91], "O241": [-4.13, -4.86, 0.83], "In15": [-0.65, -4.1, -5.18], "O230": [2.86, 4.87, -3.57], "Ga9": [-3.24, 5.37, -2.39], "In21": [3.27, -4.26, -4.13], "Hf176": [-3.91, -4.92, 3.12], "O122": [-4.82, 4.52, -2.63], "O83": [-2.59, -5.35, -4.04], "Hf167": [4.82, 5.41, 1.16], "O123": [0.94, -5.05, -6.05], "O100": [4.21, -4.17, -5.92], "O140": [-2.18, -4.88, -6.47]}}, "higher_forms_without_the_electronic_search": {"r²SCAN": [{"eV_higher": 0.97, "net_spin_moment_mu_B": 1, "new_bonds_angstrom": {"Zn24–O78": 2.17, "O81–In264": 2.14, "O82–Hf176": 2.56, "O94–Hf153": 2.47, "O97–Hf174": 2.52, "O133–Hf144": 2.36, "Hf168–In264": 3.26, "Hf172–O250": 2.32, "O228–In264": 2.17, "O239–In264": 2.25, "O245–In264": 2.06}, "broken_bonds_angstrom": {"Zn36–O190": 2.98, "Zn48–O97": 2.39, "O70–Hf153": 3.15, "O81–Hf174": 3.52, "Hf144–O200": 3.17, "Hf169–O234": 3.05, "Hf170–O245": 3.09, "Hf172–O251": 3.1, "Hf182–O192": 2.92}}]}}, {"charge": "+1", "formation_energy_eV": {"HSE06": -0.37, "HISS": -1.09, "r²SCAN": 0.36}, "in_HSE06": {"net_spin_moment_mu_B": 0, "atoms": [{"atom": "In264", "bonds_angstrom": {"O238": 2.136, "O142": 2.279, "O254": 2.331}, "bond_angles_degrees": [75.0, 86.4, 93.1], "iao_charge": 0.33}, {"atom": "Ga6", "bonds_angstrom": {"O142": 1.829, "O201": 1.863, "O104": 1.866, "O111": 1.868}, "bond_angles_degrees": [94.5, 98.7, 99.3, 105.5, 125.5, 137.3], "iao_charge": 0.87, "iao_charge_in_the_clean_stack": 0.95}, {"atom": "O131", "bonds_angstrom": {"Hf168": 2.041, "Hf175": 2.043, "Hf158": 2.215}, "bond_angles_degrees": [94.6, 100.7, 157.7], "iao_charge": -0.76, "iao_charge_in_the_clean_stack": -0.83}, {"atom": "Ga9", "bonds_angstrom": {"O83": 1.801, "O122": 1.809, "O91": 1.833, "O92": 1.86}, "bond_angles_degrees": [102.5, 104.0, 107.9, 108.8, 112.8, 119.5], "iao_charge": 0.91, "iao_charge_in_the_clean_stack": 0.96}, {"atom": "O241", "bonds_angstrom": {"Zn32": 2.011, "Hf176": 2.199, "Hf169": 2.225, "Hf167": 2.298}, "bond_angles_degrees": [86.8, 89.5, 98.1, 114.7, 116.6, 144.7], "iao_charge": -0.94, "iao_charge_in_the_clean_stack": -0.92}, {"atom": "In15", "bonds_angstrom": {"O123": 2.046, "O240": 2.085, "O109": 2.153, "O140": 2.157}, "bond_angles_degrees": [94.5, 97.8, 108.0, 110.9, 111.9, 131.8], "iao_charge": 1.12, "iao_charge_in_the_clean_stack": 1.08}, {"atom": "O111", "bonds_angstrom": {"Ga6": 1.868, "Zn64": 1.965, "Zn53": 2.006, "In14": 2.355}, "bond_angles_degrees": [88.0, 93.6, 98.4, 119.2, 128.7, 129.6], "iao_charge": -1.04, "iao_charge_in_the_clean_stack": -1.26}, {"atom": "In20", "bonds_angstrom": {"O68": 2.089, "O124": 2.114, "O138": 2.179, "O122": 2.188, "O230": 2.254}, "iao_charge": 1.1, "iao_charge_in_the_clean_stack": 1.06}], "new_bonds_angstrom": {"Ga6–O111": 1.87, "In14–O111": 2.36, "In20–O230": 2.25, "In21–O137": 2.08, "Zn28–O117": 2.04, "Zn33–O201": 2.09, "Zn37–O190": 2.14, "Zn53–O240": 2.03, "Zn62–O76": 2.03, "O77–Hf182": 2.29, "O80–Hf167": 2.24, "O115–Hf177": 2.31, "O131–Hf158": 2.22, "O131–Hf175": 2.04, "O133–Hf144": 2.56, "O139–Hf153": 2.36, "O142–In264": 2.28, "Hf145–O192": 2.17, "Hf145–O256": 2.28, "Hf172–O250": 2.21, "Hf176–O241": 2.2, "O238–In264": 2.14, "O254–In264": 2.33}, "broken_bonds_angstrom": {"Ga6–O131": 5.68, "Ga9–O241": 3.44, "In15–O111": 3.57, "In20–O261": 3.0, "In21–O123": 2.94, "In21–O240": 3.9, "Zn28–O230": 3.12, "Zn33–O95": 3.35, "Zn36–O190": 2.61, "Zn37–O127": 2.72, "Zn53–O142": 2.99, "Zn62–O111": 3.4, "O70–Hf153": 3.29, "O80–Hf159": 3.24, "O117–Hf182": 3.2, "O131–Hf162": 4.38, "O135–Hf166": 2.87, "Hf145–O201": 4.67, "Hf145–O238": 3.3, "Hf146–O224": 2.94, "Hf172–O251": 3.4, "Hf182–O192": 3.85}, "largest_move_of_a_host_atom_angstrom": {"within 5 Å": 2.31, "beyond": 1.01}, "localised_orbitals": [{"eV": 1.48, "spin": "both", "filling": 1.0, "share_on_the_near_atoms": 0.87, "largest_shares": {"In264": 0.44}}], "included_correction_for_periodic_images_eV": 0.06, "near_atoms_angstrom": {"In264": [0.0, 0.0, 0.0], "O238": [-0.72, 1.08, 1.7], "O142": [-2.1, -0.42, -0.78], "O254": [-0.43, -1.63, 1.61], "Ga6": [-1.42, -0.28, -2.47], "O131": [1.99, 0.58, 1.98], "Hf168": [0.36, 0.01, 3.06], "O104": [0.3, -0.78, -3.0], "O236": [2.26, 2.34, -0.1], "O201": [-1.42, 1.59, -2.47], "Hf175": [3.31, 0.6, 0.42], "Hf162": [0.34, -3.29, 0.77], "Zn46": [-1.97, 2.69, -0.83], "Zn35": [1.93, 0.48, -2.81], "O225": [-1.0, 3.43, 0.73], "O220": [3.24, -0.31, -1.66], "O127": [1.57, -3.22, -0.85], "Zn53": [-1.91, -3.13, -2.04], "O111": [-2.4, -1.64, -3.29], "O240": [-0.38, -3.94, -3.1], "Hf158": [3.39, 0.48, 3.7], "O91": [-2.05, 4.72, -1.27], "Zn32": [-4.36, -3.05, 0.08], "O92": [-3.78, -3.84, -1.97], "O68": [4.49, 2.44, -2.66], "Hf169": [-1.9, 5.47, 0.8], "In14": [-4.71, -2.09, -3.16], "Zn64": [-2.58, -1.66, -5.25], "O109": [-0.72, -2.04, -5.93], "O241": [-4.02, -4.86, 0.88], "In15": [-0.55, -4.05, -5.17], "Ga9": [-3.29, 5.42, -2.41], "O230": [3.24, 4.73, -3.91], "Hf176": [-3.96, -4.98, 3.07], "O83": [-2.54, -5.37, -4.03], "O122": [-4.88, 4.58, -2.63], "Hf167": [4.8, 5.44, 1.03], "In20": [5.13, 3.57, -4.3], "O138": [4.97, 1.97, -5.78], "O123": [1.05, -5.01, -6.02], "O140": [-2.09, -4.84, -6.46], "O124": [-5.08, 4.69, -5.9]}}, "higher_forms_without_the_electronic_search": {"HSE06": [{"eV_higher": 0.14, "net_spin_moment_mu_B": 0, "new_bonds_angstrom": {"Ga6–O111": 1.91, "In14–O111": 2.35, "In21–O137": 2.09, "Zn24–O230": 2.13, "Zn28–O92": 2.09, "Zn33–O201": 2.0, "Zn37–O190": 2.12, "Zn53–O240": 2.06, "Zn62–O76": 2.04, "O77–Hf182": 2.5, "O80–Hf167": 2.21, "O115–Hf177": 2.35, "O131–Hf175": 2.11, "O131–In264": 2.28, "O133–Hf144": 2.57, "O139–Hf153": 2.56, "O142–In264": 2.43, "Hf145–O192": 2.16, "Hf145–O256": 2.3, "Hf172–O250": 2.15, "Hf176–O241": 2.29, "O238–In264": 2.16, "O254–In264": 2.34}, "broken_bonds_angstrom": {"Ga6–O131": 4.94, "Ga9–O241": 3.41, "In15–O111": 3.55, "In21–O123": 3.18, "In21–O240": 3.91, "Zn28–O230": 3.22, "Zn33–O95": 3.34, "Zn36–O190": 2.73, "Zn37–O127": 2.58, "Zn53–O142": 2.83, "Zn62–O111": 3.4, "O70–Hf153": 3.25, "O80–Hf159": 3.13, "O131–Hf162": 4.34, "O135–Hf166": 2.91, "Hf145–O201": 4.74, "Hf145–O238": 3.91, "Hf146–O224": 2.89, "Hf172–O251": 3.36, "Hf182–O192": 3.69}}], "r²SCAN": [{"eV_higher": 0.2, "net_spin_moment_mu_B": 0, "new_bonds_angstrom": {"Ga6–O111": 1.98, "In14–O111": 2.34, "Zn24–O230": 2.09, "Zn26–O136": 2.23, "Zn33–O201": 2.03, "Zn37–O190": 2.16, "Zn53–O240": 2.04, "Zn62–O76": 2.04, "O77–Hf182": 2.42, "O80–Hf167": 2.25, "O82–Hf152": 2.78, "O115–Hf177": 2.45, "O131–In264": 2.17, "O133–Hf144": 2.54, "O139–Hf153": 2.48, "O142–In264": 2.17, "Hf145–O192": 2.27, "Hf145–O256": 2.23, "Hf162–O210": 2.22, "Hf168–In264": 2.82, "Hf172–O250": 2.21, "Hf175–O238": 2.21, "Hf176–O241": 2.16, "O254–In264": 2.38}, "broken_bonds_angstrom": {"Ga9–O241": 3.49, "In14–O143": 2.66, "In15–O83": 2.69, "In15–O111": 3.5, "In21–O123": 3.2, "In21–O240": 3.87, "Zn28–O230": 3.18, "Zn33–O95": 3.28, "Zn36–O190": 2.71, "Zn53–O142": 2.94, "Zn62–O111": 3.47, "O70–Hf153": 3.27, "O80–Hf159": 3.08, "O131–Hf168": 3.8, "O135–Hf166": 2.89, "Hf145–O201": 4.43, "Hf150–O234": 3.3, "Hf162–O256": 3.62, "Hf169–O225": 2.95, "Hf170–O238": 3.91, "Hf172–O251": 3.32, "Hf182–O192": 3.73}}, {"eV_higher": 0.84, "net_spin_moment_mu_B": 0, "new_bonds_angstrom": {"Ga6–In264": 2.64, "Zn24–O230": 2.3, "Zn31–O104": 2.06, "Zn33–O142": 2.21, "Zn46–In264": 2.99, "Zn50–O131": 1.94, "O77–Hf182": 2.72, "Hf175–O238": 2.25, "Hf179–O198": 2.68, "O245–In264": 2.17, "O250–In264": 2.16}, "broken_bonds_angstrom": {"Zn36–O190": 2.6, "Zn50–O104": 2.7, "O131–Hf168": 4.09, "Hf157–O250": 3.18, "Hf170–O238": 4.33, "Hf170–O245": 3.11}}, {"eV_higher": 1.14, "net_spin_moment_mu_B": 0, "new_bonds_angstrom": {"Zn24–O78": 2.11, "O81–In264": 2.22, "O94–Hf153": 2.42, "O97–Hf174": 2.47, "O133–Hf144": 2.37, "Hf168–In264": 2.98, "Hf172–O250": 2.22, "O239–In264": 2.42, "O245–In264": 2.05}, "broken_bonds_angstrom": {"Zn36–O190": 2.95, "Zn48–O97": 2.33, "O70–Hf153": 3.2, "O81–Hf174": 3.48, "Hf144–O200": 3.16, "Hf157–O228": 2.83, "Hf169–O234": 2.93, "Hf170–O245": 3.21, "Hf172–O251": 3.12, "Hf182–O192": 3.04}}, {"eV_higher": 1.59, "net_spin_moment_mu_B": 0, "new_bonds_angstrom": {"Ga6–In264": 2.51, "Zn33–O142": 2.15, "O81–In264": 2.19, "O131–Hf175": 2.07, "Hf154–O250": 2.72, "Hf179–O198": 2.67, "O238–In264": 2.24, "O245–In264": 2.22, "O250–In264": 2.25, "O254–In264": 2.23}, "broken_bonds_angstrom": {"Ga6–O131": 3.08, "Zn32–O81": 2.79, "Zn36–O190": 2.68, "O131–Hf162": 3.07, "Hf168–O218": 3.21}}]}}], "charges_tried_and_not_held": {"r²SCAN": {"0": "an electron lay in the stack's own empty states, wholly or in part"}}, "agreement_of_the_functionals": {"formation_energies_of_one_sign": "2 of 3"}, "run_times": ["r²SCAN relaxation in our DFT code, 12 runs (263 to 264 atoms): 108 to 1,369 s each on 16 vCPUs (AMD EPYC, Intel Xeon, Intel Xeon Platinum 8488C).", "search of the defect's forms with the learned potential PET-MAD, 2 runs (264 atoms): 636 to 658 s each on 16 vCPUs (AMD EPYC).", "r²SCAN single point with a search for lower states in our DFT code (263 atoms): 173 s on 32 vCPUs (AMD EPYC).", "r²SCAN rough single points on the proposed forms in our DFT code, 6 runs (264 atoms): 128 to 528 s each on 16 vCPUs (AMD EPYC 9755, Intel Xeon Platinum 8375C, Intel Xeon Platinum 8488C).", "r²SCAN relaxation in our DFT code, 23 runs (263 to 264 atoms): 14 to 48 s each on one H100.", "relaxations with a learned potential, and not DFT, 6 runs (264 atoms): 8 to 25 s each on one shared H100.", "r²SCAN single point with a search for lower states in our DFT code, 3 runs (264 atoms): 19 to 26 s each on one H100.", "HSE06 relaxation in our DFT code, 2 runs (263 to 526 atoms): 42 to 44 s each on one H200.", "HSE06 single point with a search for lower states in our DFT code (263 atoms): 1,211 s on 32 vCPUs (AMD EPYC).", "HSE06 relaxation in our DFT code, 8 runs (264 to 527 atoms): 29 to 257 s each on one H100.", "HSE06 single point with a search for lower states in our DFT code, 5 runs (264 atoms): 57 to 124 s each on one H100.", "HISS single point with a search for lower states in our DFT code, 3 runs (264 atoms): 84 to 131 s each on one H100.", "HISS single point with a search for lower states in our DFT code (263 atoms): 1,617 s on 32 vCPUs (AMD EPYC).", "TASK single point with a search for lower states in our DFT code, 3 runs (264 atoms): 26 to 31 s each on one H100.", "TASK single point with a search for lower states in our DFT code (263 atoms): 174 s on 32 vCPUs (AMD EPYC)."]}